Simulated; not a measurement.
{"formula": "Co2MoSi", "space_group": "P4/mmm", "property": "orbital make-up of the electronic states", "method": {"name": "r²SCAN, with Löwdin's projections of the states", "program": "our DFT code", "known_error": "In our tests on 61 crystals, our DFT code and VASP agreed within 0.05 eV on a centre and 1 point on a share nine times in ten, but another choice of orbitals often changes a share by 10 to 60% of itself, and typically moves a centre by 0.1 eV, or by 0.3 for an early metal's d and 0.7 for a metal's p."}, "notes": ["Our DFT code projects the states on free atoms' orbitals, made orthogonal by Löwdin's method, and our own script averages over energy, so counts and shares are approximate.", "A shell's centre is the mean energy of the middle 80% of its filled states, over all its element's atoms, and its marks are the means around their 10% and 90% points. Its count includes its share of the bonds, so a formally empty shell has one too.", "Energies are from the Fermi level, and states are counted down to −12 eV, or −17 for Mo 4d and Si 3p. A shell may have gaps between its marks, so its centre is a mean and needn't be a level. Weight in a distant band can pull a mark far out, and the centre too.", "Densities of states are of both spins, and are converged to about 5%, except beside narrow peaks and in dips. Those at the Fermi level are averaged over about 0.1 eV, so beside a steep edge they take in its tail.", "The rest of the states lies in shells that aren't named, such as most elements' outer s, or in no orbital, as between the atoms. Most metals' empty p shells aren't projected on, so their neighbours' counts and shares take in part of that weight.", "The remaining notes are on the crystal's structure and ground state.", "r²SCAN puts the magnetic metals Cr, Fe and Co too low in energy beside many of their compounds, so one that has been made can seem unstable, most of all where that element is among its competing phases.", "r²SCAN can give a metal moments that are too large, or that the real one lacks, and can choose the wrong order."], "caution": "The crystal's structure or ground state is in some doubt; see the notes after the results.", "structure": {"cell": {"a": 2.675, "c": 6.435}, "sites": [["Co", "2g", 0, 0, 0.2906], ["Mo", "1c", 0.5, 0.5, 0], ["Si", "1d", 0.5, 0.5, 0.5]], "relaxed_in": "r²SCAN", "starting_structure": "a calculated one from the Alexandria database"}, "values": {"filled_shells": {"Co 3d": {"electrons_per_atom": 8.0, "centre_eV": -2.33, "lower_mark_eV": -4.7, "upper_mark_eV": -0.9}, "Mo 4d": {"electrons_per_atom": 5.2, "centre_eV": -2.97, "lower_mark_eV": -5.0, "upper_mark_eV": -0.7}, "Si 3p": {"electrons_per_atom": 2.9, "centre_eV": -5.59, "lower_mark_eV": -9.8, "upper_mark_eV": -2.0}}, "states_at_the_fermi_level_per_eV_per_atom": 0.54, "mean_states_per_eV_per_atom_in_ranges_from_the_fermi_level": {"−1.5 to 0 eV": 0.96, "−0.3 to 0 eV": 0.55, "0 to 0.3 eV": 0.54, "0 to 1.5 eV": 0.64}, "shares_at_the_fermi_level_percent": {"Co 3d": 55, "Mo 4d": 32, "Si 3p": 7, "the rest": 7}, "states_at_the_fermi_level_per_eV_per_atom_of_its_element": {"Co 3d": 0.59, "Mo 4d": 0.7, "Si 3p": 0.14}}, "ground_state": {"method": "r²SCAN", "program": "our DFT code", "energy_above_hull_meV_per_atom": 108, "magnetic_order": "ferromagnetic", "kind_of_order_is_decided_in_this_method": false}, "notes_on_the_results": {"notes": ["Within 1.5 eV of the Fermi level the density of states, per eV and atom and averaged over about 0.1 eV, is highest (2.10) at the lower end of that range. Within 1.5 eV of the Fermi level it is lowest (0.41) at +0.75 eV.", "The remaining notes are on the crystal's structure and ground state.", "The magnetic order is undecided, since the lowest states are too close to rank with confidence."]}, "run_times": {"this_property": ["Our DFT code, r²SCAN single point with density of states (4 atoms, 1,014 k-points, 5,760-point k-mesh for the density of states, spin-polarised): 59 s on 4 vCPUs (Intel Xeon).", "Our DFT code, r²SCAN single point with density of states (4 atoms, 3,600 k-points, 5,760-point k-mesh for the density of states, spin-polarised): 19 s on 16 vCPUs (AMD EPYC).", "Together these used 9.0 vCPU-minutes."]}}